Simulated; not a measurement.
{"formula": "Al2Te5", "space_group": "I4/m", "property": "lattice thermal conductivity", "of": {"temperature_K": 600}, "method": {"name": "the phonons' Boltzmann equation with three-phonon, four-phonon and isotope scattering, and wave-like tunnelling between branches, on forces from r²SCAN+rVV10", "program": "The DFT code, phono3py 4.13 and FourPhonon 1.3, with our own scripts for the force constants", "known_error": "In our test of r²SCAN near 300 K on 44 crystals that are bonded in three dimensions, it lay typically 13% above single crystals' measured values and 50% above polycrystals', and one in ten was off by a factor of 2."}, "notes": ["The conductivity is a mean over directions, for the perfect lattice as it is at 0 K, whether or not that survives to this temperature.", "The force constants were fitted to the forces in 148 randomly displaced supercells, with Born charges found by perturbation theory with r²SCAN.", "The strongest bonds set the cubic forces' share, which says little of a loosely held atom.", "The carriers' medians are weighted by the heat that each mode carries, and that of the free path needn't be the product of the other two. These medians follow whichever modes still carry the heat, so more scattering can raise them.", "Branches are counted from the lowest at each wavevector.", "The phonons' mesh has 1,782 wavevectors, and a listed mode's share of the heat is that of all its equivalent wavevectors together. The modes nearest Γ also stand for the longer waves that the mesh misses, so their shares, and those of the lowest frequencies, depend on the mesh.", "Tunnelling between branches is in the conductivity, and is left out of the shares of the heat and of the medians.", "An element's sites are numbered in the order in which the structure lists them.", "Wavevectors q are in the reciprocal axes of the conventional cell.", "The values leave out spin–orbit coupling.", "The remaining notes are on the crystal's structure and ground state.", "The gap in r²SCAN+rVV10 is typically 20 to 30% too narrow, by our tests.", "With spin–orbit coupling a gap in r²SCAN+rVV10 is usually too narrow, so it needn't be nearer the real one than the gap without."], "structure": {"cell": {"a": 8.051, "c": 6.874}, "sites": [["Al", "4d", 0, 0.5, 0.25], ["Te", "2a", 0, 0, 0], ["Te", "8h", 0.1827, 0.3299, 0]], "relaxed_in": "r²SCAN+rVV10", "starting_structure": "a calculated one from the Alexandria database"}, "values": {"conductivity_W_per_m_K": 1.5, "conductivity_by_axis_W_per_m_K": {"a": 1.3, "b": 1.3, "c": 2.0}, "isotopically_pure_conductivity_W_per_m_K": 1.5, "conductivity_in_100_nm_grains_W_per_m_K": 1.1, "conductivity_by_axis_within_one_100_nm_grain_W_per_m_K": {"a": 0.93, "b": 0.93, "c": 1.4}, "frequency_below_which_heat_is_carried_in_100_nm_grains_cm-1": {"50%": 39, "90%": 112}, "percent_of_heat_by_the_lowest_three_branches_in_100_nm_grains": 70, "lattice_thermal_diffusivity_mm2_per_s": 1.2, "isochoric_heat_capacity_MJ_per_m3_K": 1.28, "heat_carriers": {"median_free_path_nm": 28, "median_speed_km_per_s": 1.7, "median_lifetime_ps": 15, "percent_of_heat_capacity_that_carries_half_the_heat": 0.97}, "frequency_below_which_heat_is_carried_cm-1": {"50%": 31, "90%": 84}, "percent_of_heat_by_frequency_cm-1": {"0 to 20": 28, "20 to 40": 36, "40 to 60": 16, "60 to 80": 8, "80 to 100": 3, "100 to 120": 2, "120 to 140": 1, "over 140": 5}, "percent_of_heat_by_branch": {"1": 25, "2": 25, "3": 29, "4": 3, "5": 4, "6": 1, "7 to 21": 13}, "modes_that_carry_the_most_heat": [{"branch": 3, "at": "q = (1/9, 0, 1/11)", "equivalent_wavevectors": 8, "frequency_cm-1": 21, "speed_km_per_s": 3.2, "lifetime_ps": 37, "percent_of_heat": 3.5}, {"branch": 2, "at": "q = (1/9, 0, 0)", "equivalent_wavevectors": 4, "frequency_cm-1": 9, "speed_km_per_s": 2.0, "lifetime_ps": 150, "percent_of_heat": 3.2}, {"branch": 3, "at": "q = (0, 0, 1/11)", "equivalent_wavevectors": 2, "frequency_cm-1": 16, "speed_km_per_s": 3.7, "lifetime_ps": 83, "percent_of_heat": 2.8}, {"branch": 3, "at": "q = (1/9, 0, 0)", "equivalent_wavevectors": 4, "frequency_cm-1": 14, "speed_km_per_s": 3.0, "lifetime_ps": 53, "percent_of_heat": 2.5}, {"branch": 1, "at": "q = (1/9, 0, 0)", "equivalent_wavevectors": 4, "frequency_cm-1": 8, "speed_km_per_s": 2.0, "lifetime_ps": 110, "percent_of_heat": 2.4}, {"branch": 1, "at": "q = (1/9, 0, 1/11)", "equivalent_wavevectors": 8, "frequency_cm-1": 11, "speed_km_per_s": 1.8, "lifetime_ps": 82, "percent_of_heat": 2.3}, {"branch": 2, "at": "q = (1/9, 0, 1/11)", "equivalent_wavevectors": 8, "frequency_cm-1": 14, "speed_km_per_s": 2.0, "lifetime_ps": 55, "percent_of_heat": 2.1}, {"branch": 3, "at": "q = (1/9, 1/9, 1/11)", "equivalent_wavevectors": 8, "frequency_cm-1": 24, "speed_km_per_s": 3.0, "lifetime_ps": 28, "percent_of_heat": 2.0}], "heat_capacity_weighted_anharmonic_linewidth_percent_of_frequency": 2.5, "that_linewidth_without_four_phonon_scattering_percent": 1.5, "cubic_forces_at_classical_thermal_displacements_percent_of_harmonic": 25, "four_phonon_percent_of_heat_carrying_phonons_scattering": 14, "tunnelling_percent_of_conductivity": 5}, "ground_state": {"method": "r²SCAN+rVV10", "program": "dft", "energy_above_hull_meV_per_atom": 0, "magnetic_order": "none"}, "notes_on_the_results": {"notes": ["The conductivity would be 20% higher without four-phonon scattering, and unchanged in the relaxation-time approximation.", "Our own correction for the longest sound waves, which phono3py's mesh samples poorly, gives 11% of the conductivity.", "The grains' walls are taken to scatter every phonon. The conductivity in grains includes 0.07 W/(m K) of tunnelling, which was calculated again with the walls' scattering added to the modes' widths. The values by axis within one grain include tunnelling.", "Tunnelling isn't calculated again for the mean values without four-phonon scattering and with one isotope of each element, but is held at 0.07 W/(m K).", "By the fitted force constants, the lowest optical mode at Γ is 74 cm⁻¹, moving the atoms mostly perpendicular to c, with 94% of its kinetic energy on Te (62% on Te2 and 31% on Te1); and the lowest mode of the waves that double the cell, at q = (1/2, 0, 1/2), is 37 cm⁻¹, moving the atoms mostly perpendicular to c, with 97% of its kinetic energy on Te (62% on Te2 and 35% on Te1). Under 40 cm⁻¹ the fit can be off by tens of cm⁻¹, and can hide a weak instability. A mode can be low because its atoms are heavy, so these shares needn't show which atom is held most loosely.", "A separate calculation of its harmonic spectrum, by frozen waves, found no imaginary mode at its own wavevectors."]}, "run_times": {"this_property": ["Drawing of randomly displaced supercells: 1 s on 4 vCPUs (AMD EPYC).", "r²SCAN+rVV10 single point, 110 runs: from 6 s (35 atoms, 2×2×2 k-mesh) to 22 s (21 atoms, 36 k-points) on 16 vCPUs, summing to 18 min.", "r²SCAN+rVV10 single point, 42 runs: from 11 s (21 atoms, 9 k-points) to 20 s (21 atoms, 12 k-points) on 4 vCPUs (AMD EPYC), summing to 12 min.", "r²SCAN DFPT permittivity and Born charges with their ground state (7 atoms, 4×4×4 k-mesh, 6×6×6 k-mesh for the density and further k-points of its own for the field's response): 31 s on 16 vCPUs (AMD EPYC).", "phono3py and FourPhonon, phonon Boltzmann transport with three-phonon scattering and randomly sampled four-phonon processes, after a fit of force constants to given forces (7 atoms, 1,782 three-phonon q-points): 4.6 min on 16 vCPUs (AMD EPYC).", "Together these used 7.0 vCPU-hours."]}}